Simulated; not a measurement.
{"formula": "Ni2FeTe6", "space_group": "C2/m", "property": "magnetic ground state among collinear orders", "method": {"name": "r²SCAN+rVV10", "program": "dft", "known_error": "On metals of V to Ni other than oxides and halides in our tests, it told rightly whether a magnet has a net moment or is an antiferromagnet in 82 of 96, made strong magnets' net moments 14% too large on average, and gave moments to 13 of 22 that have no magnetic order. Its competing phases and elements may have used any of our builds. Put on one zero, their energies agreed within 0.13 meV per atom in nine of ten, but about one magnetic run in fifty ended in another state."}, "notes": ["The moments are spins alone, and a site's is that within a sphere whose radius is about 0.4 of its atom's shortest bond.", "A label such as Te1 counts that element's sites, in the structure's order.", "The values with spin–orbit coupling rest on a further run, with no atom moved and the spins started along c. All the others leave it out.", "Plain r²SCAN's moments in the antiferromagnetic metals that we tested were about right where the measured ones are large, but 1 to 2 μB too high where those are about 2 μB or less. Plain r²SCAN also gives moments, small or large, to many metals that have no magnetic order."], "caution": "Some of these results are doubtful; see the notes after them.", "structure": {"cell": {"a": 12.909, "b": 3.801, "c": 8.517, "beta": 96.96}, "sites": [["Ni", "4i", 0.3321, 0, 0.6683], ["Fe", "2a", 0, 0, 0], ["Te", "4i", 0.0323, 0, 0.3026], ["Te", "4i", 0.3017, 0, 0.3619], ["Te", "4i", 0.3631, 0, 0.9764]], "relaxed_in": "r²SCAN+rVV10", "starting_structure": "a calculated one from the Alexandria database"}, "values": {"magnetic_order": "antiferromagnetic", "kind_of_order_is_decided_in_this_method": true, "net_moment_μB_per_formula_unit": 0.0, "site_moments_μB": {"Ni": [0.07, -0.07], "Fe": [1.7, -1.7], "Te1": [0.03, -0.03]}, "with_spin_orbit": {"sizes_of_spin_moments_μB": {"Fe": 1.71}}, "without_it_on_the_same_k_points": {"sizes_of_spin_moments_μB": {"Fe": 1.71}}, "list_of_orders": [{"order": "the ground state's order (spins opposed in none of the Fe–Fe pairs at 3.80 Å, all at 6.73 Å and all at 8.52 Å)", "energy_meV_per_magnetic_atom": -13.1}, {"order": "spins opposed in none of the Fe–Fe pairs at 3.80 Å, none at 6.73 Å and all at 8.52 Å", "energy_meV_per_magnetic_atom": -3.6}, {"order": "spins opposed in none of the Fe–Fe pairs at 3.80 Å, all at 6.73 Å and none at 8.52 Å", "energy_meV_per_magnetic_atom": -0.4}, {"order": "parallel spins", "energy_meV_per_magnetic_atom": 0}, {"order": "spins opposed in all of the Fe–Fe pairs at 3.80 Å, half at 6.73 Å and all at 8.52 Å", "energy_meV_per_magnetic_atom": 18.0}]}, "ground_state": {"method": "r²SCAN+rVV10", "program": "dft", "energy_above_hull_meV_per_atom": 31}, "notes_on_the_results": {"notes": ["By their coarse meshes of k-points, the list's energies can be several meV off.", "Spins are parallel out to 3.80 Å, and opposed in all of the Fe–Fe pairs at 6.73 Å and in none at 7.60 Å.", "This is the lowest state found from 11 collinear starts. The list's distances and energies, per Fe, are from rougher runs with fewer k-points, on the structure relaxed from parallel spins. With the two compared states relaxed and with the full k-points, this state lies 12.9 meV per Fe below parallel spins. The list leaves out further states, from +23 up."]}}